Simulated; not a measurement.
{"material": "ScCu on InP(110)", "family": "metallic compounds on III–V and II–VI semiconductors", "design": {"semiconductor": "InP", "face": "(110)", "contact": "ScCu"}, "name": "ScCu on InP(110)", "semiconductor": "InP", "semiconductor_face": "(110)", "contact": "ScCu", "contact_structure": "relaxed from COD 1523972", "contact_space_group": "Pm-3m", "spin": "none, so any magnetic order is left out", "terminating_element": null, "segregated_element": null, "method": "Periodic cells of alternating semiconductor and contact, each with two interfaces and its own orientation of the contact, which takes the strain. The learned potential PET-MAD chose each cell's endings and arrangement. Our DFT code then relaxed all but the semiconductor's middle in r²SCAN (PAW, 480 eV). A barrier joins r²SCAN's Fermi level to the bulk's HSE06 band edges through the electrostatic potential in that middle, with spin–orbit coupling in the valence edge. It and the interface energy are means of the cell's two interfaces. The interface energy is against the bulk semiconductor and the strained contact, whose strain energy is the learned potential's, at the chemical potentials given, which are in the middle of any range that is left free, and against the pure element for any added atoms. That with no reservoir has each cell at the potentials that favour it least, of those that the two crystals allow. A relaxation has settled once its forces are under 0.12 eV/Å and the next step promises under 0.03 eV, or once they are under 0.35 eV/Å and two steps have gained under 0.03 eV.", "check_against_measurements": {"summary": "This method failed its comparison with measurements on such contacts. Against 47 published barriers of cleanly laid contacts on III–V crystals, nearly all pure metals and two on an antimony-covered face, it was 0.30 eV off (root mean square), and 0.19 eV too low on average. The difference between two contacts on one crystal was 0.22 eV off, which is worse than the 0.17 eV of predicting none, though the difference between two semiconductors under one metal did beat that. These compounds, the ordered alloys and interface energies are unchecked. So these values are this method's, and aren't known to be a real contact's.", "properties": {}}, "notes": ["every interface is clean and at 0 K; the search lets the outer 3 to 4 Å of each crystal mix, which for a reactive metal can take up most or all of the contact, as that may be only 11 Å thick", "the search is short and can miss the lowest arrangement, and the barriers have no image lowering or band bending", "the k-mesh is shifted to leave out the zone's centre, so states at a band's very edge aren't sampled; a negative barrier means that the Fermi level lies in the band, and its size is rough", "VASP supplied the band edges' small steps from the k-mesh to the true extrema, and the spin–orbit shift"], "caution": "Some of these results are doubtful; see the notes after them.", "electron_barrier_eV": 0.24, "hole_barrier_eV": 1.1, "hse06_band_gap_eV": 1.34, "interface_energy_J_per_m2": -1.56, "interface_energy_with_no_reservoir_J_per_m2": -1.13, "values_are": "means over the cells", "cells_without_a_result": 0, "barrier_standard_error_eV": 0.1, "barrier_standard_error_is": "from the 0.14 eV by which such a contact's cells usually scatter", "chemical_potentials_against_the_elements_eV": {"In": -0.38, "P": -0.38, "Sc": -0.29, "Cu": -0.29}, "cells": [{"contact_face": "(100)", "contact_strains_percent": [5.3, -0.7], "area_angstrom2": 98.6, "formula": "Cu36In50P56Sc47", "electron_barrier_eV": 0.29, "hole_barrier_eV": 1.04, "interface_energy_J_per_m2": -1.68, "rough_electron_barriers_at_the_semiconductors_upper_and_lower_faces_from_the_field_in_its_middle_eV": [0.19, 0.4], "k_mesh": [4, 4, 1], "largest_force_eV_per_angstrom": 0.118, "relaxation_settled": true, "thickest_mixed_layer_angstrom": 4.6, "contact_atoms": 83, "contact_atoms_over_3.6_angstrom_from_the_semiconductors": 34, "structure_from_the_learned_potential": {"lattice_angstrom": [[8.349, 5.904, 0.0], [-8.349, 5.904, 0.0], [-1.626, -1.943, 41.479]], "species": ["Sc", "Sc", "Sc", "Sc", "Sc", "Sc", "Sc", "Sc", "Sc", "Cu", "Cu", "Cu", "Cu", "P", "Cu", "Cu", "Cu", "P", "P", "Cu", "P", "P", "Cu", "Sc", "Sc", "Sc", "Sc", "Sc", "Sc", "P", "Sc", "P", "In", "Sc", "P", "In", "Sc", "In", "In", "Sc", "In", "P", "In", "P", "In", "In", "In", "P", "P", "P", "P", "In", "P", "In", "In", "In", "P", "In", "In", "In", "In", "P", "P", "P", "P", "In", "In", "In", "In", "P", "P", "P", "P", "In", "In", "In", "In", "P", "P", "P", "P", "In", "In", "In", "In", "P", "P", "P", "P", "In", "In", "In", "In", "P", "P", "P", "P", "In", "In", "In", "In", "P", "P", "P", "P", "In", "P", "P", "In", "In", "P", "In", "P", "P", "In", "In", "P", "P", "In", "In", "P", "In", "In", "In", "In", "Sc", "Sc", "In", "P", "Sc", "P", "P", "P", "Sc", "Sc", "Sc", "Sc", "Sc", "Sc", "Sc", "P", "Cu", "P", "P", "P", "Cu", "Cu", "Cu", "Cu", "Cu", "Cu", "Cu", "Cu", "Sc", "Sc", "Sc", "Sc", "Sc", "Sc", "Sc", "Sc", "Sc", "Cu", "Cu", "Cu", "Cu", "Cu", "Cu", "Cu", "Cu", "Cu", "Sc", "Sc", "Sc", "Sc", "Sc", "Sc", "Sc", "Sc", "Sc", "Cu", "Cu", "Cu", "Cu", "Cu", "Cu", "Cu", "Cu", "Cu"], "cartesian_positions_angstrom": [[1.534, 10.161, -17.806], [6.856, 5.964, -18.035], [4.167, 8.12, -17.704], [-3.288, 9.258, -17.156], [2.137, 5.387, -17.098], [-2.229, 4.552, -17.237], [-5.027, 6.636, -17.361], [-0.498, 7.346, -17.479], [0.378, 2.591, -17.563], [-0.68, 9.853, -16.59], [1.879, 8.041, -16.436], [4.744, 5.965, -16.444], [2.465, 2.932, -15.954], [-2.75, 6.848, -16.046], [-8.036, 6.126, -16.064], [-4.795, 4.068, -15.821], [-1.767, 1.765, -16.059], [2.2, 0.714, -14.94], [-0.543, 3.739, -15.324], [-1.255, 8.233, -14.971], [0.807, 6.97, -14.766], [3.821, 4.564, -14.86], [-2.748, 3.215, -14.431], [6.408, 5.152, -14.52], [3.556, 7.28, -14.346], [1.043, 9.758, -14.384], [1.515, 4.665, -13.729], [-1.552, 5.726, -13.957], [-4.119, 8.013, -13.996], [-4.88, 3.836, -13.45], [0.118, 1.827, -13.64], [5.89, 7.078, -12.856], [-1.575, 8.861, -12.505], [4.236, 4.946, -12.023], [2.295, 2.702, -12.107], [1.771, 7.016, -11.85], [-3.202, 3.416, -11.651], [-0.243, 11.288, -11.753], [-0.342, 4.94, -11.413], [-5.653, 5.963, -12.066], [-2.817, 6.573, -11.346], [-4.52, 4.839, -9.84], [1.934, 8.849, -9.645], [4.208, 4.615, -9.466], [-2.218, 8.785, -9.404], [-2.0, 2.468, -9.305], [2.196, 3.049, -9.435], [-0.169, 10.339, -9.363], [-0.038, 4.199, -9.06], [-6.205, 7.39, -7.369], [2.104, 7.491, -7.392], [-4.189, 5.83, -7.401], [-2.114, 7.344, -7.293], [-8.274, 5.896, -7.291], [4.113, 5.907, -7.283], [0.039, 5.979, -7.258], [6.265, 7.225, -7.097], [-2.087, 8.855, -5.218], [2.087, 2.952, -5.218], [2.087, 8.855, -5.218], [-2.087, 2.952, -5.218], [-4.174, 4.428, -5.218], [0.0, 10.331, -5.218], [0.0, 4.428, -5.218], [4.174, 4.428, -5.218], [0.0, 0.0, -3.131], [4.174, 5.904, -3.131], [-4.174, 5.904, -3.131], [0.0, 5.904, -3.131], [-2.087, 7.38, -3.131], [-6.262, 7.38, -3.131], [2.087, 7.38, -3.131], [6.262, 7.38, -3.131], [2.087, 2.952, -1.044], [-2.087, 2.952, -1.044], [-2.087, 8.855, -1.044], [2.087, 8.855, -1.044], [0.0, 10.331, -1.044], [4.174, 4.428, -1.044], [-4.174, 4.428, -1.044], [0.0, 4.428, -1.044], [4.174, 5.904, 1.044], [0.0, 5.904, 1.044], [-8.349, 5.904, 1.044], [-4.174, 5.904, 1.044], [-6.262, 7.38, 1.044], [6.262, 7.38, 1.044], [-2.087, 7.38, 1.044], [2.087, 7.38, 1.044], [-2.087, 2.952, 3.131], [2.087, 8.855, 3.131], [2.087, 2.952, 3.131], [-2.087, 8.855, 3.131], [4.174, 4.428, 3.131], [0.0, 4.428, 3.131], [0.0, 10.331, 3.131], [-4.174, 4.428, 3.131], [0.0, 5.904, 5.218], [-4.174, 5.904, 5.218], [4.174, 5.904, 5.218], [0.0, 0.0, 5.218], [6.262, 7.38, 5.218], [2.087, 7.38, 5.218], [-6.262, 7.38, 5.218], [-2.087, 7.38, 5.218], [-2.074, 8.886, 7.27], [0.021, 4.368, 7.255], [-4.215, 4.423, 7.272], [2.056, 8.832, 7.298], [-2.116, 2.988, 7.283], [-0.009, 10.368, 7.328], [2.122, 2.9, 7.356], [4.187, 4.448, 7.377], [-2.123, 7.448, 9.363], [-0.127, 5.721, 9.356], [4.3, 6.079, 9.363], [2.003, 7.239, 9.387], [-6.269, 7.238, 9.408], [-4.139, 5.767, 9.461], [-0.104, 11.756, 9.51], [-2.131, 1.845, 9.579], [1.849, 9.318, 10.96], [-3.5, 3.672, 11.295], [-1.529, 10.128, 11.421], [2.114, 2.64, 11.602], [-1.321, 7.227, 11.742], [2.0, 5.568, 11.98], [-0.641, 4.32, 11.95], [4.585, 5.683, 12.022], [-1.705, 1.438, 12.271], [0.994, 7.667, 12.953], [0.761, 0.766, 12.937], [-3.058, 7.093, 13.574], [0.728, 10.083, 13.692], [3.572, 7.617, 13.728], [4.979, 3.835, 13.986], [-2.649, 4.479, 14.248], [0.766, 3.158, 14.31], [-5.451, 6.681, 14.462], [-0.76, 7.362, 14.872], [2.525, 5.254, 14.81], [-0.427, 0.485, 14.878], [5.96, 7.679, 14.901], [-5.289, 4.038, 14.891], [-1.022, 10.035, 15.678], [4.499, 6.101, 15.987], [-3.255, 7.488, 15.919], [2.963, 3.321, 16.117], [1.863, 8.166, 15.996], [0.311, 5.206, 15.997], [-1.201, 3.15, 16.3], [1.173, 1.433, 16.479], [-4.293, 5.283, 16.502], [1.453, 10.602, 17.163], [4.428, 8.633, 17.144], [7.005, 6.496, 17.368], [5.332, 3.827, 17.447], [-1.919, 5.453, 17.562], [2.362, 5.996, 17.502], [-0.296, 8.082, 17.734], [-4.936, 7.291, 18.014], [0.709, 3.36, 18.038], [0.92, 0.881, 19.06], [3.118, 3.858, 19.128], [4.711, 6.292, 18.849], [-4.364, 4.823, 19.022], [-2.523, 7.631, 19.418], [-0.551, 10.371, 19.279], [-1.793, 3.006, 19.006], [0.206, 5.715, 19.344], [2.144, 8.414, 18.935], [-4.887, 7.436, 21.088], [5.402, 4.137, 20.527], [7.127, 6.744, 20.68], [-2.145, 5.285, 20.746], [-0.118, 7.987, 20.733], [1.726, 10.689, 20.703], [0.606, 3.341, 21.04], [2.549, 5.956, 20.716], [4.375, 8.573, 20.632], [1.157, 1.18, 22.742], [2.671, 3.658, 22.59], [4.876, 6.531, 22.306], [-4.368, 4.854, 22.38], [-2.435, 7.542, 22.278], [-0.588, 10.416, 22.146], [-1.8, 3.053, 22.377], [0.143, 5.664, 22.414], [2.322, 8.497, 22.345]]}, "structure_relaxed_in_r2scan": {"lattice_angstrom": [[8.349, 5.904, 0.0], [-8.349, 5.904, 0.0], [-1.774, -1.844, 41.513]], "species": ["Sc", "Sc", "Sc", "Sc", "Sc", "Sc", "Sc", "Sc", "Sc", "Cu", "Cu", "Cu", "Cu", "P", "Cu", "Cu", "Cu", "P", "P", "Cu", "P", "P", "Cu", "Sc", "Sc", "Sc", "Sc", "Sc", "Sc", "P", "Sc", "P", "In", "Sc", "P", "In", "Sc", "In", "In", "Sc", "In", "P", "In", "P", "In", "In", "In", "P", "P", "P", "P", "In", "P", "In", "In", "In", "P", "In", "In", "In", "In", "P", "P", "P", "P", "In", "In", "In", "In", "P", "P", "P", "P", "In", "In", "In", "In", "P", "P", "P", "P", "In", "In", "In", "In", "P", "P", "P", "P", "In", "In", "In", "In", "P", "P", "P", "P", "In", "In", "In", "In", "P", "P", "P", "P", "In", "P", "P", "In", "In", "P", "In", "P", "P", "In", "In", "P", "P", "In", "In", "P", "In", "In", "In", "In", "Sc", "Sc", "In", "P", "Sc", "P", "P", "P", "Sc", "Sc", "Sc", "Sc", "Sc", "Sc", "Sc", "P", "Cu", "P", "P", "P", "Cu", "Cu", "Cu", "Cu", "Cu", "Cu", "Cu", "Cu", "Sc", "Sc", "Sc", "Sc", "Sc", "Sc", "Sc", "Sc", "Sc", "Cu", "Cu", "Cu", "Cu", "Cu", "Cu", "Cu", "Cu", "Cu", "Sc", "Sc", "Sc", "Sc", "Sc", "Sc", "Sc", "Sc", "Sc", "Cu", "Cu", "Cu", "Cu", "Cu", "Cu", "Cu", "Cu", "Cu"], "cartesian_positions_angstrom": [[1.565, 9.932, -17.801], [6.987, 5.785, -17.993], [4.177, 7.889, -17.867], [-3.18, 9.113, -17.231], [2.281, 5.239, -17.237], [-2.193, 4.394, -17.25], [-5.019, 6.482, -17.305], [-0.429, 7.142, -17.449], [0.491, 2.463, -17.431], [-0.605, 9.675, -16.524], [1.939, 7.807, -16.429], [4.808, 5.836, -16.449], [2.643, 2.877, -15.975], [-2.714, 6.71, -16.073], [-7.955, 5.929, -16.004], [-4.664, 3.708, -15.926], [-1.822, 1.736, -16.206], [2.183, 0.798, -14.928], [-0.634, 3.58, -15.246], [-1.224, 8.031, -14.934], [0.815, 6.894, -14.659], [3.874, 4.5, -14.823], [-2.574, 2.799, -14.143], [6.478, 5.079, -14.548], [3.545, 7.138, -14.363], [1.197, 9.652, -14.394], [1.466, 4.528, -13.816], [-1.788, 5.492, -13.943], [-4.043, 7.955, -13.972], [-4.545, 3.907, -13.602], [0.141, 1.714, -13.556], [5.965, 6.832, -12.704], [-1.478, 8.779, -12.522], [4.248, 4.752, -12.022], [2.321, 2.636, -12.074], [1.914, 6.879, -11.811], [-3.895, 2.708, -11.462], [-0.094, 11.142, -11.755], [-0.327, 5.097, -11.423], [-5.501, 5.864, -12.113], [-2.82, 6.567, -11.302], [-4.463, 4.755, -9.86], [1.907, 8.779, -9.562], [4.217, 4.649, -9.451], [-2.235, 8.77, -9.404], [-1.99, 2.705, -9.386], [2.214, 3.059, -9.449], [-0.155, 10.278, -9.348], [0.011, 4.272, -9.101], [-6.214, 7.388, -7.383], [2.1, 7.451, -7.344], [-4.212, 5.801, -7.419], [-2.148, 7.332, -7.282], [-8.302, 5.91, -7.307], [4.163, 5.939, -7.269], [0.014, 5.981, -7.244], [6.279, 7.322, -7.194], [-2.087, 8.855, -5.218], [2.087, 2.952, -5.218], [2.087, 8.855, -5.218], [-2.087, 2.952, -5.218], [-4.174, 4.428, -5.218], [0.0, 10.331, -5.218], [0.0, 4.428, -5.218], [4.174, 4.428, -5.218], [0.0, 0.0, -3.131], [4.174, 5.904, -3.131], [-4.174, 5.904, -3.131], [0.0, 5.904, -3.131], [-2.087, 7.38, -3.131], [-6.262, 7.38, -3.131], [2.087, 7.38, -3.131], [6.262, 7.38, -3.131], [2.087, 2.952, -1.044], [-2.087, 2.952, -1.044], [-2.087, 8.855, -1.044], [2.087, 8.855, -1.044], [0.0, 10.331, -1.044], [4.174, 4.428, -1.044], [-4.174, 4.428, -1.044], [0.0, 4.428, -1.044], [4.174, 5.904, 1.044], [0.0, 5.904, 1.044], [-8.349, 5.904, 1.044], [-4.174, 5.904, 1.044], [-6.262, 7.38, 1.044], [6.262, 7.38, 1.044], [-2.087, 7.38, 1.044], [2.087, 7.38, 1.044], [-2.087, 2.952, 3.131], [2.087, 8.855, 3.131], [2.087, 2.952, 3.131], [-2.087, 8.855, 3.131], [4.174, 4.428, 3.131], [0.0, 4.428, 3.131], [0.0, 10.331, 3.131], [-4.174, 4.428, 3.131], [0.0, 5.904, 5.218], [-4.174, 5.904, 5.218], [4.174, 5.904, 5.218], [0.0, 0.0, 5.218], [6.262, 7.38, 5.218], [2.087, 7.38, 5.218], [-6.262, 7.38, 5.218], [-2.087, 7.38, 5.218], [-2.053, 8.906, 7.25], [0.022, 4.369, 7.267], [-4.187, 4.457, 7.29], [2.081, 8.859, 7.283], [-2.116, 2.993, 7.278], [0.008, 10.382, 7.322], [2.126, 2.881, 7.379], [4.19, 4.441, 7.378], [-2.078, 7.535, 9.405], [-0.066, 5.731, 9.38], [4.295, 6.062, 9.391], [2.026, 7.26, 9.327], [-6.255, 7.183, 9.414], [-4.071, 5.77, 9.523], [-0.146, 11.752, 9.537], [-2.169, 1.89, 9.598], [1.782, 9.219, 10.983], [-3.602, 3.591, 11.308], [-1.493, 9.901, 11.278], [2.028, 2.43, 11.668], [-1.383, 7.022, 11.776], [1.922, 5.332, 12.131], [-0.715, 4.12, 11.898], [4.493, 5.48, 11.992], [-1.779, 1.214, 12.207], [0.926, 7.485, 12.931], [0.646, 0.548, 12.92], [-3.141, 6.95, 13.573], [0.628, 9.881, 13.702], [3.485, 7.447, 13.742], [4.786, 3.659, 13.987], [-2.758, 4.309, 14.256], [0.644, 2.974, 14.318], [-5.535, 6.513, 14.48], [-0.824, 7.221, 14.885], [2.44, 5.072, 14.844], [-0.505, 0.331, 14.875], [5.896, 7.533, 14.841], [-5.374, 3.849, 14.896], [-1.196, 9.904, 15.632], [4.476, 5.92, 15.967], [-3.339, 7.323, 15.907], [2.875, 3.159, 16.17], [1.742, 8.072, 16.043], [0.181, 5.046, 16.006], [-1.318, 3.022, 16.286], [1.106, 1.266, 16.471], [-4.389, 5.114, 16.475], [1.351, 10.463, 17.174], [4.353, 8.464, 17.138], [6.94, 6.369, 17.395], [5.252, 3.674, 17.466], [-2.05, 5.304, 17.559], [2.278, 5.868, 17.478], [-0.39, 7.925, 17.755], [-5.023, 7.108, 18.009], [0.624, 3.202, 18.028], [0.801, 0.713, 19.028], [3.098, 3.764, 19.013], [4.626, 6.163, 18.805], [-4.489, 4.561, 18.957], [-2.573, 7.569, 19.498], [-0.651, 10.232, 19.334], [-1.933, 2.815, 18.947], [0.134, 5.646, 19.329], [2.077, 8.27, 18.906], [-4.984, 7.358, 21.05], [5.302, 4.042, 20.568], [7.067, 6.649, 20.742], [-2.269, 5.164, 20.754], [-0.199, 7.88, 20.777], [1.664, 10.578, 20.721], [0.545, 3.274, 21.014], [2.501, 5.825, 20.646], [4.302, 8.426, 20.718], [1.097, 1.103, 22.759], [2.635, 3.492, 22.614], [4.871, 6.452, 22.485], [-4.472, 4.859, 22.455], [-2.613, 7.357, 22.358], [-0.575, 10.389, 22.237], [-1.792, 2.989, 22.461], [-0.064, 5.513, 22.448], [2.237, 8.53, 22.488]]}}, {"contact_face": "(100)", "contact_strains_percent": [5.3, -0.7], "area_angstrom2": 98.6, "formula": "Cu36In47P53Sc46", "electron_barrier_eV": 0.18, "hole_barrier_eV": 1.16, "interface_energy_J_per_m2": -1.43, "rough_electron_barriers_at_the_semiconductors_upper_and_lower_faces_from_the_field_in_its_middle_eV": [0.09, 0.27], "depth_of_the_deepest_atom_whose_bonding_differs_from_the_bulks_angstrom": 4.0, "k_mesh": [4, 2, 1], "largest_force_eV_per_angstrom": 0.095, "relaxation_settled": true, "thickest_mixed_layer_angstrom": 5.0, "contact_atoms": 82, "contact_atoms_over_3.6_angstrom_from_the_semiconductors": 30, "structure_from_the_learned_potential": {"lattice_angstrom": [[4.174, 5.904, 0.0], [-12.523, 5.904, 0.0], [0.503, -3.193, 39.681]], "species": ["Sc", "Sc", "Sc", "Sc", "Sc", "Sc", "Sc", "Sc", "Sc", "Cu", "In", "Cu", "Cu", "Cu", "P", "Cu", "Cu", "Cu", "Cu", "P", "Cu", "P", "Sc", "Sc", "Sc", "Sc", "Sc", "Sc", "P", "P", "P", "Sc", "P", "P", "Sc", "In", "Sc", "P", "In", "In", "In", "In", "P", "P", "In", "In", "P", "In", "P", "In", "In", "In", "In", "In", "P", "P", "P", "P", "In", "In", "In", "In", "P", "P", "P", "P", "In", "In", "In", "In", "P", "P", "P", "P", "In", "In", "In", "In", "P", "P", "P", "P", "In", "In", "In", "In", "P", "P", "P", "P", "In", "In", "In", "In", "P", "P", "P", "P", "P", "In", "In", "In", "P", "In", "P", "P", "In", "P", "P", "P", "In", "In", "P", "In", "In", "In", "P", "In", "Sc", "Sc", "P", "In", "In", "Sc", "P", "Sc", "P", "Sc", "Sc", "Sc", "P", "Sc", "Sc", "P", "Sc", "Cu", "P", "Cu", "Cu", "Cu", "Cu", "Cu", "Cu", "Cu", "Cu", "P", "Sc", "Sc", "Sc", "Sc", "Sc", "Sc", "Sc", "Sc", "Sc", "Cu", "Cu", "Cu", "Cu", "Cu", "Cu", "Cu", "Cu", "Cu", "Sc", "Sc", "Sc", "Sc", "Sc", "Sc", "Sc", "Sc", "Sc", "Cu", "Cu", "Cu", "Cu", "Cu", "Cu", "Cu", "Cu", "Cu"], "cartesian_positions_angstrom": [[-8.023, 4.547, -16.118], [2.349, 5.751, -16.009], [-7.141, 7.632, -15.884], [-4.867, 4.587, -15.874], [1.331, 2.242, -15.831], [-0.862, 7.225, -15.601], [-1.993, 3.073, -15.658], [-7.172, 10.8, -15.251], [-4.057, 7.537, -14.985], [-2.562, 5.342, -14.362], [0.062, 4.666, -14.401], [-9.094, 6.479, -14.363], [-6.536, 5.932, -13.964], [-5.014, 9.92, -13.89], [-8.987, 8.833, -14.484], [-6.539, 3.528, -13.878], [-0.195, 0.776, -13.647], [-4.039, 3.383, -13.658], [2.566, 4.666, -13.53], [-10.77, 5.351, -12.696], [-1.796, 7.261, -12.876], [-3.975, 8.545, -12.334], [-6.794, 8.4, -12.633], [1.36, 7.015, -12.982], [-4.253, 5.869, -12.243], [1.753, 2.163, -12.329], [-1.46, 3.951, -11.932], [-8.378, 5.438, -11.685], [1.177, 4.655, -11.681], [-4.246, 2.884, -11.414], [-0.768, 1.519, -11.264], [3.846, 4.891, -11.052], [-1.952, 6.154, -10.804], [-8.664, 8.031, -10.861], [-2.383, 8.561, -10.107], [-6.066, 6.303, -9.934], [0.71, 6.608, -9.996], [-8.073, 4.58, -9.272], [-6.459, 9.6, -9.254], [-0.902, 3.178, -8.951], [-3.477, 4.452, -9.401], [2.239, 3.462, -8.947], [-2.019, 7.603, -7.49], [-6.243, 7.529, -7.448], [-8.376, 11.545, -7.513], [-0.143, 5.811, -7.294], [-2.035, 1.38, -7.411], [-4.064, 6.088, -7.161], [-10.52, 7.368, -7.304], [-8.359, 6.037, -7.199], [-6.262, 8.855, -5.218], [-6.262, 2.952, -5.218], [-10.436, 8.855, -5.218], [-2.087, 2.952, -5.218], [-8.349, 4.428, -5.218], [-4.174, 4.428, -5.218], [-8.349, 10.331, -5.218], [0.0, 4.428, -5.218], [-8.349, 5.904, -3.131], [-4.174, 5.904, -3.131], [-12.524, 5.904, -3.131], [0.0, 5.904, -3.131], [-6.262, 7.38, -3.131], [-2.087, 7.38, -3.131], [-10.436, 7.38, -3.131], [-2.087, 1.476, -3.131], [-6.262, 8.855, -1.044], [-6.262, 2.952, -1.044], [-10.436, 8.855, -1.044], [-2.087, 2.952, -1.044], [-8.349, 4.428, -1.044], [-4.174, 4.428, -1.044], [-8.349, 10.331, -1.044], [0.0, 4.428, -1.044], [-8.349, 5.904, 1.044], [-4.174, 5.904, 1.044], [-12.524, 5.904, 1.044], [0.0, 5.904, 1.044], [-6.262, 7.38, 1.044], [-2.087, 7.38, 1.044], [-10.436, 7.38, 1.044], [-2.087, 1.476, 1.044], [-6.262, 8.855, 3.131], [-6.262, 2.952, 3.131], [-10.436, 8.855, 3.131], [-2.087, 2.952, 3.131], [-8.349, 4.428, 3.131], [-4.174, 4.428, 3.131], [-8.349, 10.331, 3.131], [0.0, 4.428, 3.131], [-8.349, 5.904, 5.218], [-4.174, 5.904, 5.218], [-12.524, 5.904, 5.218], [0.0, 5.904, 5.218], [-6.262, 7.38, 5.218], [-2.087, 7.38, 5.218], [-10.436, 7.38, 5.218], [-2.087, 1.476, 5.218], [-8.323, 10.202, 7.202], [-2.119, 3.013, 7.235], [2.043, 2.97, 7.265], [-2.121, 8.876, 7.297], [-4.202, 4.439, 7.305], [-6.174, 8.771, 7.374], [-8.351, 4.506, 7.373], [-0.028, 4.472, 7.38], [-8.295, 11.769, 9.122], [-10.461, 7.418, 9.324], [-2.112, 1.562, 9.361], [-2.218, 7.487, 9.478], [-0.082, 5.978, 9.467], [-4.078, 5.601, 9.604], [-6.127, 7.355, 9.612], [-8.366, 5.856, 9.648], [-4.248, 9.03, 10.818], [-3.179, 3.34, 11.428], [-8.254, 10.605, 11.438], [0.886, 2.334, 11.457], [2.5, 6.59, 11.713], [-6.89, 8.46, 11.97], [0.344, 5.06, 11.97], [-1.72, 8.602, 12.041], [-2.258, 5.771, 12.679], [-7.911, 5.198, 12.884], [-9.187, 7.434, 12.882], [2.552, 3.981, 13.377], [-5.782, 6.462, 13.49], [-11.416, 5.877, 13.524], [-1.016, 3.242, 13.816], [0.104, 7.003, 13.94], [-5.568, 9.915, 14.204], [-3.75, 7.938, 14.155], [-4.418, 4.362, 14.211], [2.717, 6.523, 14.425], [-7.285, 8.192, 14.98], [-9.891, 7.436, 15.065], [1.059, 3.191, 15.294], [-2.066, 5.702, 15.514], [-8.733, 10.654, 15.68], [-5.28, 6.352, 15.875], [-1.482, 8.406, 15.792], [1.068, 5.352, 15.848], [0.259, 1.257, 16.025], [-2.646, 2.172, 15.985], [-5.054, 8.939, 16.318], [-8.483, 6.669, 16.663], [-10.662, 5.188, 17.169], [-0.63, 3.667, 17.352], [-7.064, 4.547, 17.201], [-3.877, 4.129, 17.322], [-9.9, 8.778, 17.423], [-3.413, 7.267, 17.468], [-0.401, 6.82, 17.573], [2.739, 6.248, 17.749], [-6.602, 7.742, 18.168], [-2.709, 2.439, 19.02], [1.225, 4.649, 19.245], [0.778, 1.333, 18.883], [-5.678, 2.957, 19.174], [-2.244, 5.271, 19.199], [-4.882, 9.588, 18.928], [-5.102, 5.621, 19.138], [-8.322, 10.211, 19.305], [-8.946, 6.507, 18.95], [-0.248, 6.699, 20.642], [-0.705, 3.428, 20.636], [2.91, 6.301, 20.786], [-3.666, 7.454, 20.478], [-3.888, 4.068, 21.075], [-6.989, 8.163, 21.221], [-7.264, 4.847, 20.566], [-10.078, 8.532, 20.587], [-10.486, 5.398, 20.732], [-2.119, 2.443, 22.725], [1.281, 4.599, 22.018], [0.505, 1.499, 22.488], [-5.966, 2.695, 21.892], [-1.886, 5.362, 22.277], [-4.729, 9.299, 22.408], [-5.469, 6.223, 22.16], [-8.492, 10.267, 22.048], [-8.423, 6.15, 22.665]]}, "structure_relaxed_in_r2scan": {"lattice_angstrom": [[4.174, 5.904, 0.0], [-12.523, 5.904, 0.0], [0.488, -3.144, 39.676]], "species": ["Sc", "Sc", "Sc", "Sc", "Sc", "Sc", "Sc", "Sc", "Sc", "Cu", "In", "Cu", "Cu", "Cu", "P", "Cu", "Cu", "Cu", "Cu", "P", "Cu", "P", "Sc", "Sc", "Sc", "Sc", "Sc", "Sc", "P", "P", "P", "Sc", "P", "P", "Sc", "In", "Sc", "P", "In", "In", "In", "In", "P", "P", "In", "In", "P", "In", "P", "In", "In", "In", "In", "In", "P", "P", "P", "P", "In", "In", "In", "In", "P", "P", "P", "P", "In", "In", "In", "In", "P", "P", "P", "P", "In", "In", "In", "In", "P", "P", "P", "P", "In", "In", "In", "In", "P", "P", "P", "P", "In", "In", "In", "In", "P", "P", "P", "P", "P", "In", "In", "In", "P", "In", "P", "P", "In", "P", "P", "P", "In", "In", "P", "In", "In", "In", "P", "In", "Sc", "Sc", "P", "In", "In", "Sc", "P", "Sc", "P", "Sc", "Sc", "Sc", "P", "Sc", "Sc", "P", "Sc", "Cu", "P", "Cu", "Cu", "Cu", "Cu", "Cu", "Cu", "Cu", "Cu", "P", "Sc", "Sc", "Sc", "Sc", "Sc", "Sc", "Sc", "Sc", "Sc", "Cu", "Cu", "Cu", "Cu", "Cu", "Cu", "Cu", "Cu", "Cu", "Sc", "Sc", "Sc", "Sc", "Sc", "Sc", "Sc", "Sc", "Sc", "Cu", "Cu", "Cu", "Cu", "Cu", "Cu", "Cu", "Cu", "Cu"], "cartesian_positions_angstrom": [[-8.045, 4.504, -16.096], [2.32, 5.748, -16.011], [-7.114, 7.606, -15.92], [-4.864, 4.562, -15.834], [1.368, 2.244, -15.852], [-0.894, 7.22, -15.583], [-1.986, 3.062, -15.625], [-7.169, 10.773, -15.301], [-4.068, 7.509, -14.959], [-2.554, 5.321, -14.308], [0.071, 4.666, -14.409], [-9.094, 6.468, -14.356], [-6.494, 5.93, -13.922], [-5.038, 9.896, -13.881], [-8.95, 8.793, -14.519], [-6.58, 3.532, -13.791], [-0.198, 0.785, -13.714], [-4.088, 3.379, -13.6], [2.62, 4.617, -13.58], [-10.791, 5.381, -12.763], [-1.742, 7.266, -12.861], [-4.05, 8.543, -12.289], [-6.862, 8.388, -12.653], [1.365, 7.015, -12.998], [-4.235, 5.916, -12.217], [1.79, 2.116, -12.354], [-1.47, 3.912, -11.953], [-8.406, 5.383, -11.686], [1.178, 4.602, -11.806], [-4.24, 2.793, -11.366], [-0.73, 1.515, -11.301], [3.833, 4.885, -11.092], [-1.954, 6.116, -10.808], [-8.668, 8.034, -10.795], [-2.382, 8.513, -10.096], [-6.111, 6.382, -9.979], [0.645, 6.376, -10.002], [-8.033, 4.558, -9.258], [-6.462, 9.661, -9.279], [-0.924, 3.234, -8.991], [-3.561, 4.436, -9.408], [2.215, 3.452, -8.964], [-2.036, 7.622, -7.469], [-6.228, 7.551, -7.454], [-8.368, 11.568, -7.527], [-0.151, 5.859, -7.277], [-2.011, 1.435, -7.409], [-4.068, 6.075, -7.172], [-10.506, 7.374, -7.304], [-8.331, 6.04, -7.209], [-6.262, 8.855, -5.218], [-6.262, 2.952, -5.218], [-10.436, 8.855, -5.218], [-2.087, 2.952, -5.218], [-8.349, 4.428, -5.218], [-4.174, 4.428, -5.218], [-8.349, 10.331, -5.218], [0.0, 4.428, -5.218], [-8.349, 5.904, -3.131], [-4.174, 5.904, -3.131], [-12.524, 5.904, -3.131], [0.0, 5.904, -3.131], [-6.262, 7.38, -3.131], [-2.087, 7.38, -3.131], [-10.436, 7.38, -3.131], [-2.087, 1.476, -3.131], [-6.262, 8.855, -1.044], [-6.262, 2.952, -1.044], [-10.436, 8.855, -1.044], [-2.087, 2.952, -1.044], [-8.349, 4.428, -1.044], [-4.174, 4.428, -1.044], [-8.349, 10.331, -1.044], [0.0, 4.428, -1.044], [-8.349, 5.904, 1.044], [-4.174, 5.904, 1.044], [-12.524, 5.904, 1.044], [0.0, 5.904, 1.044], [-6.262, 7.38, 1.044], [-2.087, 7.38, 1.044], [-10.436, 7.38, 1.044], [-2.087, 1.476, 1.044], [-6.262, 8.855, 3.131], [-6.262, 2.952, 3.131], [-10.436, 8.855, 3.131], [-2.087, 2.952, 3.131], [-8.349, 4.428, 3.131], [-4.174, 4.428, 3.131], [-8.349, 10.331, 3.131], [0.0, 4.428, 3.131], [-8.349, 5.904, 5.218], [-4.174, 5.904, 5.218], [-12.524, 5.904, 5.218], [0.0, 5.904, 5.218], [-6.262, 7.38, 5.218], [-2.087, 7.38, 5.218], [-10.436, 7.38, 5.218], [-2.087, 1.476, 5.218], [-8.32, 10.202, 7.201], [-2.127, 3.023, 7.233], [2.039, 2.962, 7.285], [-2.126, 8.86, 7.316], [-4.214, 4.441, 7.294], [-6.158, 8.767, 7.381], [-8.351, 4.509, 7.374], [-0.025, 4.474, 7.361], [-8.287, 11.768, 9.13], [-10.458, 7.412, 9.343], [-2.13, 1.606, 9.372], [-2.199, 7.468, 9.484], [-0.055, 5.976, 9.462], [-4.073, 5.592, 9.606], [-6.119, 7.349, 9.581], [-8.356, 5.844, 9.673], [-4.248, 9.009, 10.866], [-3.136, 3.339, 11.423], [-8.27, 10.596, 11.442], [0.873, 2.3, 11.477], [2.512, 6.56, 11.679], [-6.906, 8.403, 11.917], [0.349, 5.049, 11.953], [-1.69, 8.611, 12.029], [-2.229, 5.76, 12.72], [-7.942, 5.223, 12.844], [-9.238, 7.437, 12.881], [2.557, 3.986, 13.403], [-5.794, 6.439, 13.512], [-11.412, 5.8, 13.56], [-1.025, 3.217, 13.815], [0.131, 6.994, 13.926], [-5.528, 9.887, 14.193], [-3.739, 7.943, 14.163], [-4.429, 4.367, 14.228], [2.735, 6.513, 14.453], [-7.299, 8.221, 14.974], [-9.914, 7.433, 15.075], [1.044, 3.22, 15.298], [-2.026, 5.736, 15.514], [-8.708, 10.656, 15.69], [-5.273, 6.383, 15.89], [-1.464, 8.387, 15.773], [1.068, 5.368, 15.847], [0.262, 1.284, 16.005], [-2.665, 2.16, 16.006], [-5.063, 8.948, 16.315], [-8.489, 6.682, 16.668], [-10.678, 5.208, 17.19], [-0.644, 3.673, 17.365], [-7.049, 4.541, 17.134], [-3.878, 4.15, 17.333], [-9.901, 8.806, 17.41], [-3.396, 7.295, 17.467], [-0.394, 6.821, 17.596], [2.749, 6.276, 17.744], [-6.572, 7.708, 18.157], [-2.74, 2.452, 19.001], [1.26, 4.627, 19.257], [0.804, 1.363, 18.858], [-5.671, 2.966, 19.183], [-2.261, 5.28, 19.266], [-4.871, 9.592, 18.868], [-5.107, 5.62, 19.147], [-8.358, 10.236, 19.283], [-8.953, 6.549, 18.939], [-0.245, 6.681, 20.685], [-0.705, 3.42, 20.629], [2.906, 6.281, 20.782], [-3.681, 7.458, 20.472], [-3.9, 4.042, 21.095], [-6.976, 8.184, 21.184], [-7.276, 4.846, 20.524], [-10.049, 8.54, 20.591], [-10.488, 5.39, 20.701], [-2.108, 2.424, 22.757], [1.284, 4.582, 22.056], [0.494, 1.484, 22.516], [-6.005, 2.667, 21.893], [-1.911, 5.366, 22.257], [-4.708, 9.317, 22.425], [-5.497, 6.239, 22.097], [-8.489, 10.28, 22.073], [-8.415, 6.177, 22.623]]}}], "notes_on_the_results": {"notes": ["in cells 1 and 2 the two interfaces together are rich in the semiconductor's anions, as the search could choose among a face's endings and add atoms; a real contact with fewer to draw on could have another barrier", "at electron barriers under 0.09 eV the Fermi level is inside r²SCAN's own conduction band, whose electrons may hold the barrier up", "in all of its cells the two crystals have mixed, so the interface isn't abrupt: the barrier there is that of the mixed layer found, and not of the contact's own crystal and face, and the interface energy includes the heat of that reaction, as far as this thin cell and short search let it go", "the search could add or remove atoms at the chemical potentials given, as if from a reservoir, and the interface energy includes what that gained; had the two crystals been their only source, with pure elements left over, the same cells would give −1.13 J/m², or less if those elements reacted in turn"]}, "run_times": ["structure search with the learned potential PET-MAD, 5 runs (88 to 189 atoms): 424 to 1,155 s each on 16 vCPUs (AMD EPYC).", "r²SCAN relaxation in our DFT code, 2 runs (182 to 189 atoms): 217 to 1,014 s each on 16 vCPUs (AMD EPYC).", "r²SCAN single point in our DFT code (189 atoms): 773 s on 60 vCPUs (AMD EPYC).", "r²SCAN single point in our DFT code (182 atoms): 244 s on 60 vCPUs (Intel Xeon)."]}